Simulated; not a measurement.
{"formula": "ScMgZrTi", "space_group": "P4mm", "property": "relaxed structure and formation energy", "method": {"name": "r²SCAN", "program": "dft", "known_error": "On alloys and other crystals with few anions or none in our tests, it missed measured formation enthalpies by 0.05 eV per atom and volumes by 1.5% on average. Its competing phases and elements may have used any of our builds. Put on one zero, their energies agreed within 0.13 meV per atom in nine of ten, but about one magnetic run in fifty ended in another state."}, "notes": ["A learned potential took the relaxation's first steps, and DFT finished it. No distortion of lower symmetry was looked for, except any that an order of spins or orbitals brings, so the crystal may be unstable against one.", "The hull is built from a list of measured and predicted phases of these elements, in the same method. Most of those were relaxed by a learned potential and then loosely by DFT, which in a few left the potential's cell as it was.", "In our tests the cohesive energies of 22 transition metals missed by 0.4 eV per atom on average, and a compound carries its elements' errors in proportion.", "The states at the Fermi level are averaged over about 0.1 eV.", "Our list of phases has no other structure of this formula, so none was compared."], "caution": "Some of these results are doubtful; see the notes after them.", "structure": {"cell": {"a": 3.067, "c": 9.315}, "sites": [["Sc", "1a", 0, 0, 0], ["Mg", "1b", 0.5, 0.5, 0.2712], ["Zr", "1a", 0, 0, 0.542], ["Ti", "1b", 0.5, 0.5, 0.7638]], "relaxed_in": "r²SCAN", "before_relaxation": {"source": "a calculated one from the Alexandria database", "space_group": "P4mm", "cell": {"a": 3.121, "c": 8.875}, "sites": [["Sc", "1a", 0, 0, 0], ["Mg", "1b", 0.5, 0.5, 0.2708], ["Zr", "1a", 0, 0, 0.5377], ["Ti", "1b", 0.5, 0.5, 0.7695]]}}, "values": {"formation_energy_eV_per_atom": 0.035, "energy_above_hull_meV_per_atom": 66, "cohesive_energy_eV_per_atom": 3.99, "band_gap_eV": 0.0, "states_at_fermi_level_per_eV_per_atom": 0.76, "unenhanced_sommerfeld_coefficient_mJ_per_K2_per_mol_of_atoms": 1.79, "density_g_per_cm3": 3.95, "volume_Å3_per_atom": 21.9, "magnetic_order": "antiferromagnetic", "kind_of_order_is_decided_in_this_method": false, "net_moment_μB_per_formula_unit": 0.0, "dimensions_of_bonding": 3, "is_polar": true, "nearest_neighbours_Å": {"Zr–Ti": 2.99, "Mg–Mg": 3.07, "Sc–Sc": 3.07}, "neighbours": {"Sc": "4 Sc at 3.07 Å, 4 Ti at 3.09 Å and 4 Mg at 3.33 Å [cuboctahedron]", "Mg": "4 Mg at 3.07 Å, 4 Zr at 3.33 Å and 4 Sc at 3.33 Å [cuboctahedron]", "Zr": "4 Ti at 2.99 Å, 4 Zr at 3.07 Å and 4 Mg at 3.33 Å [cuboctahedron]", "Ti": "4 Zr at 2.99 Å, 4 Ti at 3.07 Å and 4 Sc at 3.09 Å [cuboctahedron]"}, "lowest_mixture_of_other_formulas": [{"formula": "ScMg2Zr", "space_group": "P4mm", "share_of_atoms": 0.348, "formation_energy_eV_per_atom": -0.057, "structure_is_from": "Alexandria"}, {"formula": "Sc2MgZr", "space_group": "P4/mmm", "share_of_atoms": 0.304, "formation_energy_eV_per_atom": -0.032, "structure_is_from": "OQMD"}, {"formula": "Ti", "share_of_atoms": 0.25}, {"formula": "ScZr8", "space_group": "P6/mmm", "share_of_atoms": 0.098, "formation_energy_eV_per_atom": -0.02, "structure_is_by_analogy": true}], "energy_above_that_mixture_meV_per_atom": 66}, "notes_on_the_results": {"notes": ["The formation energy is relative to hcp Sc (ferromagnetic in r²SCAN, unlike the real metal; the moments lower that metal by about 40 meV per Sc atom), hcp Mg, ω-Zr (lower in r²SCAN than its usual form) and ω-Ti (lower in r²SCAN than its usual form).", "The magnetic order is undecided, since the lowest states are too close to rank with confidence. DFT often gives a metal weak moments that the real one lacks, so this one's may not be real."]}, "run_times": {"relaxation_and_ground_state": ["The learned potential PET-MAD, first guess at the structure, which DFT may not use (4 atoms): 18 s on 4 vCPUs (AMD EPYC).", "r²SCAN single point, 8 runs: from 8 s (4 atoms, 384 k-points, light settings) to 28 s (8 atoms, 192 k-points, spin-polarised, light settings) on 4 vCPUs (AMD EPYC), summing to 2.1 min.", "r²SCAN single point, 2 runs (spin-polarised): 18 s (8 atoms, 1,350 k-points) and 36 s (16 atoms, 96 k-points, light settings) on 16 vCPUs (AMD EPYC).", "r²SCAN relaxation (4 atoms, 432 k-points, spin-polarised, 6 steps): 38 s on 4 vCPUs (AMD EPYC).", "r²SCAN relaxation, 3 runs (spin-polarised): from 27 s (4 atoms, 2,250 k-points, 5 steps) to 65 s (4 atoms, 2,700 k-points, 4 steps) on 16 vCPUs, summing to 2.2 min.", "r²SCAN single point (8 atoms, 192 k-points, spin-polarised, light settings): 6.0 min on 4 vCPUs (AMD EPYC).", "r²SCAN single point with band energies (8 atoms, 1,350 k-points, bands at 147 k-points, spin-polarised): 34 s on 16 vCPUs (AMD EPYC).", "Together these used 95 vCPU-minutes."]}}